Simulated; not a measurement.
{"formula": "SrLaGaS4", "space_group": "P2_1/m", "property": "band gap", "method": {"name": "HSE06, without phonons or spin–orbit coupling, but for the values that name the coupling", "program": "dft", "known_error": "In our tests on 150 semiconductors to which it gave 1 to 4 eV, HSE06 missed the measured gap by 0.3 eV on average, and was up to about 1 eV too narrow in ionic ones."}, "notes": ["HSE06's band edges were sought on its k-mesh, at points where the ground state's bands lie at or near their edges, and where its own levels pointed to a narrower gap. So a place that symmetry doesn't fix is usually taken from those bands, and is only rough.", "Coordinates of k are in the reciprocal axes of the conventional cell."], "values": {"band_gap_eV": 2.41, "gap_type": "indirect", "valence_top_at": "Γ", "conduction_bottom_at": "zone-boundary point k = (0.5, 0, 0)", "least_direct_gap_eV": 2.71, "least_direct_gap_at": "near k = (0.42, 0, 0.01)", "band_gap_with_spin_orbit_eV": 2.41}, "structure": {"cell": {"a": 6.627, "b": 6.608, "c": 8.152, "beta": 107.62}, "sites": [["Sr", "2e", 0.241, 0.25, 0.4357], ["La", "2e", 0.273, 0.25, 0.9439], ["Ga", "2e", 0.7305, 0.25, 0.8065], ["S", "2e", 0.9218, 0.25, 0.0881], ["S", "2e", 0.9278, 0.25, 0.6268], ["S", "4f", 0.5031, 0.008, 0.2466]], "relaxed_in": "r²SCAN+rVV10", "starting_structure": "a calculated one from the Alexandria database"}, "ground_state": {"method": "r²SCAN+rVV10", "program": "dft", "energy_above_hull_meV_per_atom": 44, "band_gap_eV": 1.91, "magnetic_order": "none"}, "notes_on_the_results": {"notes": ["Spin–orbit coupling doesn't change the gap in r²SCAN on this structure, and so is taken not to change HSE06's."]}, "run_times": {"this_property": ["HSE06 single point with band energies (14 atoms, 30 k-points, bands at 4 k-points): 34 s on 16 vCPUs (AMD EPYC).", "r²SCAN single point (14 atoms, 30 k-points): 9 s on 4 vCPUs (AMD EPYC).", "r²SCAN single point (14 atoms, 120 k-points): 7 s on 16 vCPUs (AMD EPYC).", "r²SCAN single point with band energies (14 atoms, 30 k-points, bands at 76 k-points): 10 s on 16 vCPUs (AMD EPYC).", "r²SCAN single point with band energies, 2 runs (14 atoms, 30 k-points): 17 s (bands at 21 k-points) and 29 s (bands at 20 k-points) on 4 vCPUs (AMD EPYC).", "r²SCAN+SOC single point with band energies (14 atoms, 30 k-points, with a search for the band edges over many further k-points): 15 s on 16 vCPUs (AMD EPYC).", "Together these used 21 vCPU-minutes.", "Of these, the runs added for a study of the band edges with spin–orbit coupling (methods run: r²SCAN, r²SCAN+SOC) used 12 vCPU-minutes.", "A calculation may also rest on runs that weren't added for it."]}}